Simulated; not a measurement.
{"formula": "HgS", "space_group": "F-43m", "property": "Bader charges", "method": {"name": "r²SCAN+rVV10, with Bader's analysis of the density", "program": "our DFT code", "known_error": "In our tests on over 100 crystals, our DFT code's and VASP's mean charges of an element differed by 0.01 e in the median, and by about 0.3 e at most, in perchlorates, where our DFT code's match a calculation with all the electrons."}, "notes": ["A Bader charge is not an oxidation state: in a salt it's usually smaller, and in an alloy it also counts how the atoms share the space.", "Our own script averages the atoms' charges, and gives any maximum of the density on a bond between two like atoms of a non-metal or metalloid to those atoms.", "Electrons between the atoms, as in an electride, count as an atom's unless the density has a maximum there.", "The values leave out spin–orbit coupling.", "The remaining notes are on the crystal's structure and ground state.", "A real form can lie above another if it is made at high pressure or temperature. DFT can also misrank two forms, as r²SCAN puts rutile above anatase, and hcp Co above bcc."], "caution": "The crystal's structure or ground state is in some doubt; see the notes after the results.", "values": {"mean_charges_e": {"Hg": 0.59, "S": -0.59}, "mean_basin_volumes_Å3": {"Hg": 25.2, "S": 26.1}}, "structure": {"cell": {"a": 5.895}, "sites": [["Hg", "4a", 0, 0, 0], ["S", "4c", 0.25, 0.25, 0.25]], "relaxed_in": "r²SCAN+rVV10", "starting_structure": "a measured one from the Crystallography Open Database"}, "ground_state": {"method": "r²SCAN+rVV10", "program": "our DFT code", "energy_above_hull_meV_per_atom": 42, "magnetic_order": "none"}, "notes_on_the_results": {"notes": ["The remaining notes are on the crystal's structure and ground state.", "The crystal lies 42 meV per atom above another structure of this formula, a measured one (COD 9012082) in space group P3_221.", "The ground state's bands, in r²SCAN+rVV10, touch or overlap only slightly, and that functional can close a real gap."]}, "run_times": {"this_property": ["Our DFT code, r²SCAN+rVV10 single point with Bader charges (2 atoms, 16×16×16 k-mesh): 10 s on 4 vCPUs (Intel Xeon)."]}}